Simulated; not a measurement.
{"formula": "Sr11Mg2Si10", "space_group": "C2/m", "property": "surface energy and work function", "of": {"face": "(0 0 1)", "terminations": ["Mg, with Si at 0.17 Å beneath it as cut", "Sr, with Sr at 1.28 Å and Si at 1.82 Å beneath it as cut"]}, "method": {"name": "r²SCAN on a slab", "program": "dft", "known_error": "In our r²SCAN tests on four faces of Fe and Ni, work functions were 0.25 to 1.0 eV too low, and Fe's mean surface energy matched measurement; other magnets' are untested."}, "notes": ["The slab was started in the crystal's magnetic order, and no other was tried at the face.", "The surface stress is rough: in our test on one face of a metal, it went from 0.8 to 1.9 N/m with the mesh and the thickness.", "The cut breaks 12.8 Sr–Mg (3.44 to 3.70 Å), 12.8 Sr–Si (3.18 to 3.46 Å), 8.5 Sr–Sr (3.75 to 3.89 Å) and 2.1 Mg–Si (2.93 Å) bonds per nm², for the two new faces together.", "The slab's two sides differ, so its energy and stress are their means, and any pair of numbers is in the order of the terminations.", "The slab is bare and stoichiometric. A learned potential (PET-OMat) chose its cut and starting positions, from which r²SCAN relaxed it, with its middle held. A reconstruction may have been missed, and no other thickness was tried."], "caution": "The crystal's structure or ground state is in some doubt; see the notes after the results.", "structure": {"cell": {"a": 19.695, "b": 4.759, "c": 14.872, "beta": 112.09}, "sites": [["Sr", "2a", 0, 0, 0], ["Sr", "4i", 0.0717, 0, 0.4424], ["Sr", "4i", 0.1441, 0, 0.7162], ["Sr", "4i", 0.294, 0, 0.6223], ["Sr", "4i", 0.3425, 0, 0.8955], ["Sr", "4i", 0.4828, 0, 0.1971], ["Mg", "4i", 0.2801, 0, 0.0828], ["Si", "4i", 0.1113, 0, 0.2366], ["Si", "4i", 0.1433, 0, 0.9297], ["Si", "4i", 0.2398, 0, 0.2532], ["Si", "4i", 0.3307, 0, 0.4205], ["Si", "4i", 0.4544, 0, 0.4163]], "relaxed_in": "r²SCAN", "starting_structure": "a calculated one from the Materials Project", "slab": {"atoms": 23, "thickness_A": 13.8, "surface_cell": {"a": 4.76, "b": 10.13, "gamma": 103.6}}}, "values": {"mean_surface_energy_J_per_m2": 0.88, "work_function_eV": [3.23, 2.36], "mean_tensile_surface_stress_averaged_over_directions_N_per_m": 0.5, "outer_atoms_move_out_from_slab_middle_A": [{"Mg": -0.25}, {"Sr": -0.17}]}, "ground_state": {"method": "r²SCAN", "program": "dft", "energy_above_hull_meV_per_atom": 6, "magnetic_order": "ferromagnetic", "kind_of_order_is_decided_in_this_method": false}, "notes_on_the_results": {"notes": ["Another cut of this face gives 0.85 J/m², as the mean of its two sides.", "Another cut of this face gives 0.86 J/m².", "The remaining notes are on the crystal's structure and ground state.", "The magnetic order is undecided, since no order with opposed spins was tried. DFT often gives a metal weak moments that the real one lacks, so this one's may not be real."]}, "run_times": {"this_property": ["The learned potential PET-OMat, first guess at the structure, which DFT may not use (23 atoms): 9 s on 4 vCPUs (AMD EPYC).", "The learned potential PET-OMat, screening and relaxations of candidate slabs, 5 runs: from 9 s (at most 96 atoms) to 7.3 min (at most 96 atoms, 15 faces) on 16 vCPUs, summing to 11 min.", "r²SCAN relaxation in a fixed cell, 2 runs (92 atoms, 8 k-points, spin-polarised, cell with vacuum): 14 min (8 steps) and 18 min (6 steps) on 32 vCPUs (Intel Xeon).", "r²SCAN relaxation in a fixed cell, 4 runs (spin-polarised, cell with vacuum): from 2.0 min (23 atoms, 32 k-points, 5 steps) to 6.5 min (46 atoms, 16 k-points, 5 steps) on 16 vCPUs, summing to 17 min.", "r²SCAN single point, 2 runs (92 atoms, 24 k-points, spin-polarised, cell with vacuum): 7.6 to 10 min each on 32 vCPUs.", "r²SCAN single point, 9 runs (spin-polarised): from 1.8 min (46 atoms, 36 k-points, cell with vacuum) to 18 min (23 atoms, 552 k-points) on 16 vCPUs, summing to 42 min.", "Together these used 46 vCPU-hours.", "These runs were for 6 cuts of its faces together."]}}